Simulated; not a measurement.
{"formula": "SrRu2O8", "space_group": "R-3", "property": "surface energy and work function", "of": {"face": "(1 0 -1 1)", "termination": "O, with RuO at 1.68 Å beneath it as cut"}, "method": {"name": "r²SCAN on a slab", "program": "dft", "known_error": "In our r²SCAN tests on four faces of Fe and Ni, work functions were 0.25 to 1.0 eV too low, and Fe's mean surface energy matched measurement; other magnets' are untested."}, "notes": ["The slab was started in the crystal's magnetic order, and no other was tried at the face.", "The surface stress is rough: in our test on one face of a metal, it went from 0.8 to 1.9 N/m with the mesh and the thickness.", "The moments are sizes, for each element's outermost atoms, however deep those lie. Each is within a sphere whose radius is about 0.4 of its atom's shortest bond, so a change in that bond at the face changes the value by that alone.", "The cut isn't flat, but goes round some atoms.", "The cut breaks 6.2 Sr–O (2.61 Å) bonds per nm², for the two new faces together.", "The slab is bare and stoichiometric. A learned potential (PET-OMat) chose its cut and starting positions, from which r²SCAN relaxed it. A reconstruction may have been missed, and no other thickness was tried.", "The remaining notes are on the crystal's structure and ground state.", "Without a U, r²SCAN can turn an insulating oxide or halide with moments into a metal.", "r²SCAN can give a metal moments that are too large, or that the real one lacks, and can choose the wrong order."], "caution": "Some of these results are doubtful; see the notes after them.", "structure": {"cell": {"a": 6.955, "c": 12.511}, "sites": [["Sr", "3a", 0, 0, 0], ["Ru", "6c", 0, 0, 0.3394], ["O", "6c", 0, 0, 0.202], ["O", "18f", 0.0586, 0.2556, 0.6119]], "relaxed_in": "r²SCAN", "starting_structure": "a calculated one from the Alexandria database", "slab": {"atoms": 44, "thickness_A": 10.9, "surface_cell": {"a": 5.79, "b": 11.41, "gamma": 103.0}}}, "values": {"surface_energy_J_per_m2": 0.22, "work_function_eV": 6.27, "tensile_surface_stress_averaged_over_directions_N_per_m": 0.0, "outer_atoms_move_out_from_slab_middle_A": {"O": 0.04}, "moment_within_spheres_of_topmost_atoms_μB": {"Ru": 0.31}, "their_moment_within_spheres_in_the_crystal_μB": {"Ru": 0.4}}, "ground_state": {"method": "r²SCAN", "program": "dft", "energy_above_hull_meV_per_atom": 84, "magnetic_order": "ferromagnetic"}, "notes_on_the_results": {"notes": ["The atoms of so soft a crystal can stay where the learned potential left them, with forces under the limit, so the outer atoms' moves are unsure.", "The remaining notes are on the crystal's structure and ground state.", "The crystal's relaxation began in space group C2/c with 22 atoms in the primitive cell, and didn't keep that symmetry, though it ended within 0.03 Å of some that it had lacked.", "The ground state leaves out spin–orbit coupling, which is strong on Ru, and can change or remove the moments, and with them the order and any gap."]}, "run_times": {"this_property": ["The learned potential PET-OMat, first guess at the structure, which DFT may not use (44 atoms): 14 s on 4 vCPUs (AMD EPYC).", "The learned potential PET-OMat, screening and relaxations of candidate slabs, 6 runs: from 9 s (at most 96 atoms) to 9.8 min (at most 171 atoms, 5 faces) on 16 vCPUs, summing to 24 min.", "r²SCAN relaxation in a fixed cell, 3 runs (spin-polarised, cell with vacuum): from 3.2 min (44 atoms, 28 k-points, 6 steps) to 23 min (132 atoms, 9 k-points, 18 steps) on 16 vCPUs (AMD EPYC), summing to 32 min.", "r²SCAN single point, 6 runs (spin-polarised): from 2.5 min (44 atoms, 240 k-points) to 8.1 min (132 atoms, 20 k-points, cell with vacuum) on 16 vCPUs (AMD EPYC), summing to 27 min.", "Together these used 22 vCPU-hours.", "These runs were for 3 cuts of its faces together."]}}